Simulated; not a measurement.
{"material": "amorphous SiO₂/largely crystalline HfO₂ with an oxide layer of 50% Ge and 50% La, at 3.6×10¹⁴ cations/cm²", "family": "thinner and thicker dipole layers between amorphous silica and largely crystalline hafnia", "design": {"dopant": "La", "codopant": "Ge", "share": 50, "cations": 4}, "added_cations_1e14_per_cm2": {"Ge": 1.81, "La": 1.81}, "method": "Learned potentials made this structure. NEP89 quenched the two films, and PET-MAD relaxed them, and then, with every mass set to 25 u, melted the middle of the stack at 5000 K, held it at 3200 K for 4.5 ps, cooled it to 1400 K in 9 ps and then to 100 K, and relaxed it. r²SCAN at 500 eV (PAW, Γ point, dipole correction) then relaxed it for up to 12 steps, towards 0.12 eV/Å. Atoms tagged 0 stayed where the potentials put them, and those tagged 2 moved as one body. The undoped stacks' and crystalline oxides' values were calculated beforehand in the DFT code, with the same PAW files. A threshold shift is the vacuum step of a blank, which is the same stack with a layer of HfO₂, less this stack's. The blank's layer has as many cations as this one. What HSE06 adds to the blank is taken from a blank with eight. No cell was tested for whether bonds still join the silica to the hafnia.", "check_against_measurements": "At this dose the method failed its check. With La, Al and Y, mean shifts from the blank were 0.165 V off, where predicting no shift gives 0.166, though the three came out in the measured order. From the stack with no layer, which wasn't the check's zero, they were 0.05 V off. The measured values were interpolated or scaled from other doses, and the other elements and quantities are unchecked at this one. No measured shift was compared for Ge. Measured with La alone, in other stacks: −55 mV for each 10¹⁴/cm² (Suarez-Segovia et al., IEEE Electron Device Letters), and −0.35 V from a cap of unknown dose (Sato et al., VLSI Symposium 2008).", "limits": "There is no silicon channel, gate metal or fixed charge, and the layer was put at the interface by hand. The potentials have no explicit long-range electrostatics. PET-MAD's energies favour large dipoles more than r²SCAN's do, so it probably exaggerates differences between layers. The slab's free faces can set its gap. The melt's height is fixed by an assumed volume for each oxide, which the added thickness mostly repeats.", "note": "This is one small glass. Its step scatters from glass to glass by 0.6 to 1.2 V, depending on the layer, so only the mean of many is a prediction. A state's shares are as the DFT code divides it among the atoms, and another division would give other shares.", "zero_of_the_shifts": "The blank only adds HfO₂ to HfO₂, which should shift nothing, yet its vacuum step lies 0.21 ± 0.05 V from that of the stack with no layer, for an unknown cause. So the zero of these shifts is unsure by about that much, and those from the blank were mostly more negative than the measured ones.", "threshold_shift_of_all_cells_V": {"mean": -0.225, "standard_error": 0.069, "cells": 127, "mean_from_the_stack_with_no_layer": -0.007}, "r2SCAN": {"vacuum_step_hafnia_less_silica_eV": -1.441, "slab_gap_eV": 4.285, "highest_filled_state_shares": {"O": 0.94, "Si": 0.0, "Hf": 0.05, "La": 0.0, "Ge": 0.01}, "lowest_empty_state_shares": {"O": 0.13, "Si": 0.0, "Hf": 0.04, "La": 0.83, "Ge": 0.01}, "threshold_shift_V": -0.876, "largest_force_left_eV_per_angstrom": 0.077, "dopants": {"Ge": {"effective_coordination_number": 4.71, "oxygen_bond_angstrom": 1.83, "share_of_its_oxygens_on_Si": 0.0, "share_of_its_oxygens_on_Hf": 1.0}, "La": {"effective_coordination_number": 4.53, "oxygen_bond_angstrom": 2.415, "share_of_its_oxygens_on_Si": 0.44, "share_of_its_oxygens_on_Hf": 0.89}}, "Si_O_Si_bridges": 45, "oxygens_on_one_Si": 6, "O_O_bonds": 0}, "structure_from_the_learned_potentials": {"cell_angstrom": [10.5, 10.5, 28.0], "elements": "O O Si O Si O O O O O Si Si O O O O O O O Si O O Si O O O O O Si O O O O Si O Si O Si O O Si O O O Si O O O Si O Si Si Si Si Si O O O O O O O O O Si Si Si Si O Si O Si Hf O O O Hf Hf O O O O O O Hf Hf O O O O O O O O O O O O O O O Hf Hf O O Hf Hf O O Hf Hf O O O Hf O O Hf Hf Hf O Hf O O O O O Hf O O Hf Hf O Hf O O O O Hf Hf O O Hf Hf O La O Ge O O O Ge O O La", "tags": "00010011011110000011101100110101000001010110010010111111110011111000000011221221212122212111122122222211211112222122112211212112221121111212111211111111111", "positions_angstrom": [[3.497, 2.172, 6.226], [4.709, 10.22, 8.553], [0.591, 2.062, 8.588], [7.404, 2.531, 9.341], [2.102, 1.363, 6.236], [1.678, 7.81, 5.128], [0.623, 2.279, 10.181], [3.758, 3.938, 12.139], [9.574, 1.588, 8.244], [8.632, 0.489, 10.445], [6.979, 4.046, 9.683], [9.434, 5.311, 11.298], [5.828, 4.084, 10.778], [1.025, 2.388, 5.571], [9.637, 4.157, 6.319], [4.038, 8.484, 5.78], [7.383, 0.137, 8.195], [5.687, 0.768, 6.386], [5.131, 8.266, 10.246], [4.824, 5.04, 11.649], [10.348, 6.083, 10.207], [10.448, 8.305, 8.861], [4.712, 1.011, 9.607], [8.251, 4.698, 10.424], [1.365, 6.654, 7.509], [8.922, 6.267, 7.94], [8.283, 7.731, 10.055], [2.385, 7.865, 9.771], [2.509, 8.99, 5.886], [9.388, 9.202, 12.103], [2.26, 10.498, 5.361], [3.553, 1.646, 10.561], [4.19, 7.248, 8.157], [8.236, 1.189, 9.063], [9.948, 6.637, 5.593], [6.011, 10.142, 7.527], [7.526, 5.428, 5.899], [3.934, 7.33, 9.738], [5.747, 3.474, 6.301], [1.451, 9.651, 14.873], [4.978, 2.168, 6.84], [8.848, 6.53, 12.287], [10.175, 4.06, 12.077], [4.911, 2.234, 8.484], [9.001, 5.64, 6.448], [6.897, 8.557, 12.092], [5.216, 6.1, 6.261], [1.629, 1.094, 7.785], [0.415, 2.586, 11.746], [0.963, 3.523, 7.948], [5.545, 9.303, 11.39], [9.489, 7.064, 9.199], [7.476, 0.12, 14.502], [3.387, 2.38, 12.042], [8.369, 7.995, 11.647], [4.021, 5.96, 10.561], [5.502, 5.84, 12.856], [1.819, 2.45, 12.462], [6.573, 4.87, 8.354], [2.074, 9.091, 7.439], [7.736, 0.65, 12.981], [5.754, 0.304, 10.716], [10.054, 1.397, 12.429], [4.125, 1.516, 13.149], [8.959, 0.293, 11.991], [6.244, 4.941, 6.747], [4.938, 7.596, 6.789], [1.471, 7.997, 8.434], [6.199, 8.6, 7.061], [1.042, 6.544, 5.91], [1.518, 5.007, 5.626], [0.704, 3.779, 6.346], [9.78, 8.859, 18.779], [6.273, 10.221, 17.366], [6.296, 6.466, 21.057], [9.796, 3.943, 20.867], [6.398, 3.865, 18.74], [8.046, 5.351, 21.349], [8.042, 9.23, 22.802], [8.252, 10.359, 19.14], [6.296, 3.942, 20.865], [8.035, 5.154, 19.169], [2.796, 6.466, 21.058], [10.063, 10.067, 17.049], [4.545, 5.352, 21.349], [1.044, 0.103, 21.334], [8.049, 6.791, 22.869], [9.791, 2.134, 17.184], [9.795, 1.223, 21.049], [4.421, 10.283, 19.069], [7.087, 4.39, 16.909], [3.086, 1.847, 17.951], [2.173, 4.574, 17.014], [4.543, 9.231, 22.806], [4.546, 6.79, 22.872], [0.987, 7.701, 18.906], [6.293, 9.194, 20.853], [4.544, 3.977, 22.818], [9.796, 6.468, 21.047], [4.544, 1.535, 22.863], [9.796, 9.197, 20.851], [6.296, 7.941, 22.439], [10.209, 8.818, 15.478], [5.887, 2.082, 17.918], [2.796, 9.192, 20.852], [8.008, 6.335, 17.345], [9.81, 3.635, 18.73], [0.997, 5.064, 19.215], [6.036, 9.928, 14.515], [1.045, 5.351, 21.348], [9.796, 7.939, 22.434], [1.046, 3.977, 22.82], [1.045, 1.535, 22.865], [9.681, 7.553, 17.056], [2.796, 7.94, 22.44], [2.795, 1.218, 21.047], [8.042, 7.778, 18.947], [4.115, 10.362, 14.208], [9.796, 2.684, 22.447], [6.295, 2.684, 22.445], [4.2, 0.793, 15.926], [1.122, 0.979, 17.688], [8.044, 3.977, 22.821], [4.539, 4.585, 19.072], [2.794, 3.942, 20.864], [8.061, 6.068, 15.222], [4.598, 7.691, 19.174], [4.544, 0.102, 21.333], [1.041, 6.79, 22.869], [6.295, 1.218, 21.051], [7.838, 1.126, 17.64], [2.693, 3.738, 18.688], [8.045, 1.535, 22.867], [2.884, 8.591, 18.856], [0.979, 2.518, 19.009], [8.062, 2.59, 19.025], [0.935, 10.329, 19.245], [1.044, 9.23, 22.805], [1.051, 6.179, 17.389], [8.045, 0.105, 21.334], [6.38, 7.41, 16.99], [1.071, 7.225, 15.47], [6.214, 8.673, 18.682], [2.795, 2.684, 22.443], [4.42, 9.298, 12.497], [8.582, 3.922, 15.286], [8.454, 9.322, 14.738], [2.467, 8.386, 15.863], [9.8, 4.91, 17.081], [3.92, 8.376, 14.949], [2.438, 9.724, 17.205], [4.638, 0.838, 17.592], [2.854, 7.236, 17.226], [7.741, 1.359, 15.523], [6.109, 7.353, 14.49]]}, "structure_after_r2SCAN": {"cell_angstrom": [10.5, 10.5, 28.0], "elements": "O O Si O Si O O O O O Si Si O O O O O O O Si O O Si O O O O O Si O O O O Si O Si O Si O O Si O O O Si O O O Si O Si Si Si Si Si O O O O O O O O O Si Si Si Si O Si O Si Hf O O O Hf Hf O O O O O O Hf Hf O O O O O O O O O O O O O O O Hf Hf O O Hf Hf O O Hf Hf O O O Hf O O Hf Hf Hf O Hf O O O O O Hf O O Hf Hf O Hf O O O O Hf Hf O O Hf Hf O La O Ge O O O Ge O O La", "tags": "00010011011110000011101100110101000001010110010010111111110011111000000011221221212122212111122122222211211112222122112211212112221121111212111211111111111", "positions_angstrom": [[3.497, 2.172, 6.226], [4.709, 10.22, 8.553], [0.591, 2.062, 8.588], [7.411, 2.542, 9.316], [2.102, 1.363, 6.236], [1.678, 7.81, 5.128], [0.615, 2.247, 10.182], [3.805, 3.83, 12.208], [9.574, 1.588, 8.244], [8.553, 0.523, 10.487], [6.967, 4.041, 9.681], [9.404, 5.327, 11.308], [5.791, 4.041, 10.749], [1.025, 2.388, 5.571], [9.637, 4.157, 6.319], [4.038, 8.484, 5.78], [7.383, 0.137, 8.195], [5.687, 0.768, 6.386], [5.128, 8.198, 10.241], [4.783, 4.974, 11.632], [10.316, 6.088, 10.208], [10.448, 8.305, 8.861], [4.701, 1.003, 9.619], [8.202, 4.715, 10.458], [1.365, 6.654, 7.509], [8.922, 6.267, 7.94], [8.262, 7.742, 10.053], [2.381, 7.847, 9.77], [2.509, 8.99, 5.886], [9.363, 9.206, 12.093], [2.26, 10.498, 5.361], [3.545, 1.628, 10.588], [4.19, 7.248, 8.157], [8.236, 1.189, 9.063], [9.948, 6.637, 5.593], [6.011, 10.142, 7.527], [7.526, 5.428, 5.899], [3.916, 7.282, 9.737], [5.747, 3.474, 6.301], [1.022, 9.294, 15.06], [4.978, 2.168, 6.84], [8.821, 6.55, 12.292], [10.168, 4.071, 12.03], [4.911, 2.234, 8.484], [9.001, 5.64, 6.448], [6.859, 8.558, 12.085], [5.216, 6.1, 6.261], [1.629, 1.094, 7.785], [0.371, 2.596, 11.733], [0.963, 3.523, 7.948], [5.491, 9.245, 11.392], [9.471, 7.077, 9.201], [7.351, -0.186, 14.531], [3.339, 2.298, 12.098], [8.329, 8.005, 11.65], [3.967, 5.894, 10.55], [5.46, 5.799, 12.824], [1.764, 2.451, 12.464], [6.573, 4.87, 8.354], [2.074, 9.091, 7.439], [7.738, 0.531, 13.117], [5.708, 0.263, 10.743], [9.963, 1.446, 12.438], [3.943, 1.361, 13.237], [8.913, 0.286, 12.023], [6.244, 4.941, 6.747], [4.938, 7.596, 6.789], [1.471, 7.997, 8.434], [6.199, 8.6, 7.061], [1.042, 6.544, 5.91], [1.518, 5.007, 5.626], [0.704, 3.779, 6.346], [9.507, 8.339, 18.933], [6.016, 9.747, 17.456], [6.022, 5.923, 21.199], [9.522, 3.4, 21.01], [6.138, 3.356, 18.878], [7.772, 4.808, 21.492], [7.768, 8.687, 22.945], [7.931, 9.82, 19.298], [6.022, 3.399, 21.008], [7.776, 4.637, 19.31], [2.521, 5.923, 21.201], [9.683, 9.606, 17.232], [4.271, 4.809, 21.491], [0.77, -0.44, 21.477], [7.775, 6.248, 23.012], [9.55, 1.68, 17.334], [9.521, 0.68, 21.191], [4.162, 9.803, 19.176], [6.813, 3.94, 17.051], [2.826, 1.375, 18.083], [1.965, 4.147, 17.162], [4.269, 8.688, 22.949], [4.272, 6.248, 23.015], [0.754, 7.212, 19.018], [6.019, 8.651, 20.996], [4.27, 3.434, 22.961], [9.522, 5.926, 21.19], [4.269, 0.992, 23.006], [9.522, 8.654, 20.994], [6.022, 7.398, 22.582], [9.882, 8.36, 15.637], [5.64, 1.59, 18.048], [2.521, 8.649, 20.995], [7.739, 5.851, 17.481], [9.559, 3.162, 18.866], [0.734, 4.573, 19.342], [5.876, 9.707, 14.49], [0.77, 4.808, 21.49], [9.522, 7.396, 22.577], [0.772, 3.434, 22.962], [0.771, 0.992, 23.008], [9.419, 7.066, 17.206], [2.521, 7.397, 22.582], [2.52, 0.675, 21.19], [7.767, 7.257, 19.097], [3.97, 10.137, 14.215], [9.521, 2.142, 22.59], [6.021, 2.141, 22.588], [3.963, 0.4, 16.01], [0.842, 0.504, 17.837], [7.77, 3.434, 22.964], [4.278, 4.075, 19.241], [2.52, 3.399, 21.006], [7.81, 5.658, 15.346], [4.337, 7.225, 19.262], [4.27, -0.441, 21.476], [0.766, 6.247, 23.012], [6.021, 0.676, 21.194], [7.613, 0.608, 17.787], [2.429, 3.26, 18.83], [7.771, 0.992, 23.01], [2.633, 8.143, 18.949], [0.726, 2.029, 19.161], [7.808, 2.084, 19.145], [0.661, 9.821, 19.379], [0.77, 8.687, 22.948], [0.836, 5.745, 17.483], [7.771, -0.438, 21.476], [6.154, 6.99, 17.088], [0.81, 6.834, 15.579], [5.964, 8.215, 18.807], [2.521, 2.141, 22.586], [4.314, 9.2, 12.448], [8.336, 3.447, 15.436], [8.213, 8.929, 14.725], [2.185, 8.063, 15.916], [9.557, 4.455, 17.214], [3.605, 8.168, 14.92], [2.169, 9.332, 17.316], [4.372, 0.374, 17.693], [2.612, 6.872, 17.259], [7.574, 0.939, 15.674], [5.97, 7.108, 14.621]]}, "run_times": ["melt and quench of 2 cells with the learned potential PET-MAD, 64 runs (155 atoms): 2,180 to 5,433 s each on 4 vCPUs (AMD EPYC, Intel Xeon).", "r²SCAN relaxation, 128 runs (155 atoms): 104 to 811 s each on 16 vCPUs (AMD EPYC, Intel Xeon).", "HSE06 single point, 4 runs (155 atoms): 494 to 588 s each on 16 vCPUs (AMD EPYC)."]}